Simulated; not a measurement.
{"formula": "SrBi2O4", "space_group": "C2/m", "property": "point defect", "of": {"defect": "Bi on Sr's site"}, "method": {"name": "HSE06 supercell at one k-point, with the atoms relaxed from where r²SCAN+rVV10 left them after a search in PBEsol, and corrected for its size, with r²SCAN+rVV10's changes of energy in a larger supercell of 140 atoms", "program": "VASP 6.6.1, with our DFT code for the band gap and the permittivities, and pydefect 0.10.1 for the correction", "known_error": "This sort of defect wasn't checked systematically, but donors' levels deeper than 0.1 eV were 0.3 eV from measured ones on average, and anion vacancies' 0.5 eV; those tests had no larger supercell and no relaxation in the hybrid."}, "notes": ["Charges from +3 to +1 were calculated, in a supercell of 56 atoms whose images lie 10.5 Å apart. There, at one mean-value k-point, away from Γ, VASP relaxed 16 defect structures with PBEsol, and then, with r²SCAN+rVV10, the best at each charge that the defect held. A relaxation stops, often at its first step in the second functional, once it is predicted to gain under 4 meV more in the first or 8 meV in the second, and that gain is counted. One that runs out of steps may have up to 50 meV left. The size correction (after Kumagai and Oba) uses a static permittivity of 9 to 26 by axis.", "Only the nearest neighbours are listed, so longer bonds may be left out.", "In such a compound of Bi, HSE06's gap may be too wide as well as too narrow, and the levels' depths err with it.", "The remaining notes are on the crystal's structure and ground state.", "Without spin–orbit coupling, a wide gap in r²SCAN+rVV10 of an oxide of Bi is typically within about 10% of the measured edge of absorption.", "With spin–orbit coupling a gap in r²SCAN+rVV10 is usually too narrow, so it needn't be nearer the real one than the gap without."], "values": {"host_band_gap_eV": 3.78, "stable_charges": null, "transition_levels": [{"charges": "+3/+1", "above_valence_band_eV": null, "below_conduction_band_eV": null}, {"charges": "+1/0", "above_valence_band_eV": null, "below_conduction_band_eV": null}]}, "structure": {"cell": {"a": 19.22, "b": 4.328, "c": 5.991, "beta": 93.55}, "sites": [["Sr", "4i", 0.2349, 0, 0.2605], ["Bi", "4i", 0.101, 0, 0.8121], ["Bi", "4i", 0.4248, 0, 0.7258], ["O", "4i", 0.0914, 0, 0.1713], ["O", "4i", 0.2056, 0, 0.8501], ["O", "4i", 0.3267, 0, 0.5764], ["O", "4i", 0.4057, 0, 0.0739]], "relaxed_in": "r²SCAN+rVV10", "starting_structure": "a calculated one from the Materials Project"}, "ground_state": {"method": "r²SCAN+rVV10", "program": "our DFT code", "energy_above_hull_meV_per_atom": 0, "magnetic_order": "none"}, "notes_on_the_results": {"notes": ["VASP then relaxed the perfect cell and three of the defect's structures in HSE06, on the same lattice but without dispersion forces. The perfect cell's atoms moved by up to 0.07 Å, which gained 0.13 eV, and the defect's structures were given the same moves beforehand. The valence-band top is the perfect cell's highest level, moved by r²SCAN's step from its k-point to the true top. The gap of 3.78 eV is HSE06's by our DFT code on r²SCAN's structure, plus the 0.05 eV by which relaxing widened it at the cell's k-point. These values leave out spin–orbit coupling, which narrows the ground state's gap by 0.17 eV.", "The study in r²SCAN has these doubts. At a charge of +3, but for the move of the valence-band top to HSE06's, holes are bound hardly more deeply than in the perfect crystal, if at all, and may lie on the host. So that charge isn't counted. Whether a charge more positive than +1 is stable isn't known, since that turns on an energy that this method can't give. No charge more negative than +1 was calculated. The defect may rearrange again to take more carriers, so which of those are stable isn't known. The hybrid started only from its structures, so a level beside a charge of +3 and 0 isn't settled here either.", "With r²SCAN+rVV10, VASP also relaxed the states that are stable or nearly so in a larger supercell, of 140 atoms whose images lie 14.5 Å apart, and corrected them likewise. That changed their energies by −0.20 eV at +3, −0.08 eV at +2 and −0.01 eV at +1. HSE06 wasn't run in that cell, and its energies at those charges are given the same changes.", "As the Fermi level rises through the gap, the defect's charge seems to go from +3 to +1, then 0. (+3/+1) isn't settled, and came out 0.58 eV above the valence-band top and 3.20 eV below the conduction-band bottom. It takes more than one electron at once (negative U), and there the charge +2 lies 0.12 eV higher. (+1/0) isn't settled: at a charge of 0, its electron might trap itself in so polar a crystal, and no distortion that would trap it was calculated. It isn't known whether the defect can turn negative.", "Counting from the valence-band top, the study from r²SCAN+rVV10's energies, in HSE06's gap of 3.73 eV on r²SCAN's structure, has (+3/+1) at 0.60 eV; (+1/0) not settled. Not all of that study's levels are settled.", "At a charge of +3, it has 6 O at 2.11 to 2.16 Å, where Sr had 7 O at 2.47 to 2.80 Å (of which 1 O is now 3.65 Å away). At a charge of +1, it has 6 O at 2.28 to 2.53 Å, where Sr had 7 O at 2.47 to 2.80 Å (of which 1 O is now 3.17 Å away).", "The defect's own relaxation in HSE06 gained 0.08 eV at +3, 0.03 eV at +2 and 0.01 eV at +1.", "The following capture's numbers are only for information, and aren't settled, since one of its two states isn't counted as stable. At a charge of +3 the defect can capture an electron from the conduction-band bottom, which frees 3.08 eV. The atoms then move, by 3.4 amu^½ Å in mass-weighted distance, and give 1.11 eV to phonons, so the emission peaks at 1.97 eV. Of that relaxation, 0.26 eV is the correction for the cell's size, mostly for the ions' polarisation beyond it. The motion and its forces are only those within the cell. By the forces that set off that motion, the phonons' mean energy is 65 meV, and so the Huang–Rhys factor is 17. That makes the band 0.63 eV wide at half its height in the cold, and 0.69 eV at 300 K. The two states' parabolas cross 0.88 eV up, which is the classical barrier to capture without light. Any error in HSE06's gap passes into these energies. This capture is at the level (+3/+2), 0.70 eV above the valence-band top and 3.08 eV below the conduction-band bottom. That isn't among the levels above, since the state at a charge of +2 misses being stable by 0.12 eV where it comes nearest. In that state, with one unpaired electron and 87% of the atoms' spin on six O and one Bi, it has 6 O at 2.21 to 2.32 Å, where Sr had 7 O at 2.47 to 2.80 Å (of which 1 O is now 3.56 Å away)."]}, "run_times": {"this_property": ["Our DFT code, r²SCAN single point, 2 runs (14 atoms): 7 s (36 k-points) and 18 s (160 k-points) on 4 vCPUs (AMD EPYC).", "Our DFT code, r²SCAN single point with band energies (14 atoms, 36 k-points, bands at 94 k-points): 7 s on 16 vCPUs (AMD EPYC).", "Our DFT code, r²SCAN single point with band energies, 3 runs (14 atoms): from 8 s (100 k-points, bands at 4 k-points) to 13 s (36 k-points, bands at 32 k-points) on 4 vCPUs (AMD EPYC), summing to 32 s.", "Our DFT code, HSE06 single point with band energies (14 atoms, 25 k-points, bands at 9 k-points): 52 s on 16 vCPUs (AMD EPYC).", "Our DFT code, r²SCAN DFPT Γ-point phonons, permittivity and Born charges with their ground state (14 atoms, 36 k-points, further k-points of its own for the field's response): 56 s on 4 vCPUs (AMD EPYC 9R45).", "pydefect, finite-size charge corrections, 27 runs: 2 to 4 s each on 4 vCPUs, summing to 66 s.", "Its runs, timed or not, include those on the perfect crystal, and the semilocal search for the defect's structures."]}}